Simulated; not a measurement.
{"formula": "Sc2Ni3Ga9", "space_group": "C2/c", "property": "orbital make-up of the electronic states", "method": {"name": "r²SCAN, with Löwdin's projections of the states", "program": "our DFT code", "known_error": "In our tests on 61 crystals, our DFT code and VASP agreed within 0.05 eV on a centre and 1 point on a share nine times in ten, but another choice of orbitals often changes a share by 10 to 60% of itself, and typically moves a centre by 0.1 eV, or by 0.3 for an early metal's d and 0.7 for a metal's p."}, "notes": ["Our DFT code projects the states on free atoms' orbitals, made orthogonal by Löwdin's method, and our own script averages over energy, so counts and shares are approximate.", "A shell's centre is the mean energy of the middle 80% of its filled states, over all its element's atoms, and its marks are the means around their 10% and 90% points. Its count includes its share of the bonds, so a formally empty shell has one too.", "Energies are from the Fermi level, and states are counted down to −12 eV, or −17 for Sc 3d, Ga 4s and Ga 4p. A shell may have gaps between its marks, so its centre is a mean and needn't be a level. Weight in a distant band can pull a mark far out, and the centre too.", "Densities of states are of both spins, and are converged to about 5%, except beside narrow peaks and in dips. Those at the Fermi level are averaged over about 0.1 eV, so beside a steep edge they take in its tail.", "The rest of the states lies in shells that aren't named, such as most elements' outer s, or in no orbital, as between the atoms. Most metals' empty p shells aren't projected on, so their neighbours' counts and shares take in part of that weight.", "The d shell of Sc is wide enough to take in part of the neighbours' states, so its weight in the filled states and at the Fermi level can be too high."], "structure": {"cell": {"a": 12.547, "b": 7.234, "c": 10.088, "beta": 114.65}, "sites": [["Sc", "8f", 0.1672, 0.0837, 0.2517], ["Ni", "4c", 0.25, 0.25, 0], ["Ni", "8f", 0.0846, 0.2475, 0.5006], ["Ga", "4e", 0, 0.3661, 0.25], ["Ga", "8f", 0.0598, 0.0791, 0.9291], ["Ga", "8f", 0.1078, 0.4143, 0.0678], ["Ga", "8f", 0.1084, 0.3072, 0.7495], ["Ga", "8f", 0.2275, 0.4153, 0.4264]], "relaxed_in": "r²SCAN", "starting_structure": "a calculated one from the Alexandria database"}, "values": {"filled_shells": {"Sc 3d": {"electrons_per_atom": 2.0, "centre_eV": -2.52, "lower_mark_eV": -6.8, "upper_mark_eV": -0.4}, "Ni 3d": {"electrons_per_atom": 8.9, "centre_eV": -2.76, "lower_mark_eV": -4.1, "upper_mark_eV": -1.7}, "Ga 4s": {"electrons_per_atom": 1.1, "centre_eV": -7.29, "lower_mark_eV": -11.1, "upper_mark_eV": -2.9}, "Ga 4p": {"electrons_per_atom": 2.2, "centre_eV": -4.55, "lower_mark_eV": -9.5, "upper_mark_eV": -1.4}}, "states_at_the_fermi_level_per_eV_per_atom": 0.51, "mean_states_per_eV_per_atom_in_ranges_from_the_fermi_level": {"−1.5 to 0 eV": 0.28, "−0.3 to 0 eV": 0.31, "0 to 0.3 eV": 0.56, "0 to 1.5 eV": 0.51}, "shares_at_the_fermi_level_percent": {"Sc 3d": 32, "Ni 3d": 28, "Ga 4p": 26, "Ga 4s": 11, "the rest": 3}, "states_at_the_fermi_level_per_eV_per_atom_of_its_element": {"Sc 3d": 1.15, "Ni 3d": 0.66, "Ga 4s": 0.089, "Ga 4p": 0.2}}, "ground_state": {"method": "r²SCAN", "program": "our DFT code", "energy_above_hull_meV_per_atom": 38, "magnetic_order": "none"}, "notes_on_the_results": {"notes": ["Within 1.5 eV of the Fermi level the density of states, per eV and atom and averaged over about 0.1 eV, is highest (0.61) at the upper end of that range. Within 1.5 eV of the Fermi level it is lowest (0.096) at −0.40 eV."]}, "run_times": {"this_property": ["Our DFT code, r²SCAN single point with density of states (28 atoms, 6×6×6 k-mesh, 11×11×11 k-mesh for the density of states): 17 min on 16 vCPUs (Intel Xeon)."]}}